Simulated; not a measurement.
{"formula": "ZnTe", "space_group": "P6_3mc", "property": "point defect", "of": {"defect": "Zn vacancy", "site": ["Zn", "2b", "1/3", "2/3", 0.1248]}, "method": {"name": "r²SCAN+rVV10 supercell at one k-point, searched from several starting structures in PBEsol, corrected for its size, and set against HSE06's band edges", "program": "VASP 6.6.1, with our DFT code for the band edges and the permittivity, and pydefect 0.10.1 for the correction", "known_error": "This sort of defect wasn't checked systematically, but donors' levels deeper than 0.1 eV were 0.4 eV from measured ones on average, and anion vacancies' 0.6 eV, and localised holes were up to 0.8 eV too deep; formation energies were 0.5 eV off for Schottky and Frenkel pairs, nearly all in halides, and a like calculation of neutral oxygen vacancies was 0.8 eV off."}, "notes": ["Charges from +2 to −2 were calculated, in a supercell of 112 atoms whose images lie 11.4 Å apart. There, at one mean-value k-point, away from Γ, VASP relaxed 27 defect structures with PBEsol, and then, with r²SCAN+rVV10, the best at each charge that the defect held. A relaxation stops, often at its first step in the second functional, once it is predicted to gain under 4 meV more in the first or 8 meV in the second, and that gain is counted. One that runs out of steps may have up to 50 meV left. The size correction (after Kumagai and Oba) uses a static permittivity of 10.2 to 10.3 by axis. Of three sites it is on the one that is lowest at a charge of −2, by 0.02 and 0.03 eV in PBEsol. Its other charges were started only there, and on another site its levels may differ. Of the four sites that Zn has, only three were calculated.", "At a charge of 0 or above, the vacancy's holes can bond the anions around it in many ways. So further starting structures brought those anions together, or moved one towards the empty site. The most promising new structures, if any, were also relaxed in r²SCAN+rVV10, and count where it finds them clearly lower. A still lower one isn't ruled out.", "The remaining notes are on the crystal's structure and ground state.", "A crystal with this formula and space group has been made, but this one began from another, predicted structure, and needn't have the same arrangement of atoms.", "The gap in r²SCAN+rVV10 is typically 20 to 30% too narrow, by our tests.", "With spin–orbit coupling a gap in r²SCAN+rVV10 is usually too narrow, so it needn't be nearer the real one than the gap without."], "caution": "Some of these results are doubtful; see the notes after them.", "values": {"host_band_gap_eV": 2.33, "stable_charges": [0, -1, -2], "further_charges_may_be_stable": true, "transition_levels": [{"charges": "0/-1", "above_valence_band_eV": null, "below_conduction_band_eV": null}, {"charges": "-1/-2", "above_valence_band_eV": 0.76, "below_conduction_band_eV": 1.56, "kind": "hole localised at the defect"}], "formation_energy_with_fermi_level_at_valence_band_top_eV": {"0": null, "-1": 1.73, "-2": 2.49}, "formation_energy_with_fermi_level_in_mid_gap_eV": 0.17, "growth_for_these_energies": {"favours_the_defect": "most", "chemical_potentials_from_elements_at_0_K_eV": {"Zn": -1.06}, "in_equilibrium_with": ["elemental Te"]}, "opposite_growth": {"chemical_potentials_from_elements_at_0_K_eV": {"Zn": 0.0}, "in_equilibrium_with": ["elemental Zn"], "adds_to_formation_energy_eV": 1.06}, "unpaired_electrons": {"-1": 1, "-2": 0}}, "structure": {"cell": {"a": 4.297, "c": 28.127}, "sites": [["Zn", "2a", 0, 0, 0], ["Zn", "2b", "1/3", "2/3", 0.1248], ["Zn", "2b", "1/3", "2/3", 0.3752], ["Zn", "2b", "1/3", "2/3", 0.7499], ["Te", "2a", 0, 0, 0.0936], ["Te", "2b", "1/3", "2/3", 0.2184], ["Te", "2b", "1/3", "2/3", 0.4687], ["Te", "2b", "1/3", "2/3", 0.8438]], "relaxed_in": "r²SCAN+rVV10", "starting_structure": "a guess, made by putting other elements into another crystal's structure, and relaxing or resizing it with learned potentials"}, "ground_state": {"method": "r²SCAN+rVV10", "program": "our DFT code", "energy_above_hull_meV_per_atom": 0, "magnetic_order": "none"}, "notes_on_the_results": {"notes": ["Aligned by the mean electrostatic potential, HSE06's valence-band top lies 0.26 eV below r²SCAN+rVV10's, and its conduction-band bottom 0.22 eV above r²SCAN+rVV10's, whose gap is 1.85 eV with the supercell's settings. These values leave out spin–orbit coupling, which narrows the ground state's gap by 0.27 eV. Unless it is said below, a deep level stays put while those edges move, so its depth changes by that edge's shift.", "The level (0/−1) isn't given: a further hole may well be held like the one before it, but this method can't show how deeply. At the level (−1/−2) the hole is localised on and around one Te (one with 3 Zn neighbours). Its energy is taken from the orbital that it empties, in the distorted cell with that orbital filled, since r²SCAN would spread it out, and moves with the valence-band top from r²SCAN to HSE06. In our tests holes that spread this far over their neighbours came out 0.2 to 0.3 eV too deep in a cell of the usual size. It isn't known whether the defect can turn positive.", "At a charge of −2, its 4 nearest Te (at first 2.63 Å away) move about 0.2 Å inwards. At a charge of −1 the defect has the localised hole. 28% of its orbital is on one Te, with 36% in all on four more Te, up to 4.4 Å away. The first Te's 3 bonds to Zn, of 2.58 Å, lengthen by 0.04 Å.", "The following capture's numbers are only for information, and aren't settled, since the carrier is loosely trapped, and in GaN such a one's emission came out 0.8 eV too low. At a charge of −1 the defect can capture an electron from the conduction-band bottom, which frees 1.56 eV. The atoms then move, by 3.1 amu^½ Å in mass-weighted distance, and give 0.18 eV to phonons, so the emission peaks at 1.38 eV. Of that relaxation, 0.04 eV is the correction for the cell's size, mostly for the ions' polarisation beyond it. The motion and its forces are only those within the cell. By the forces that set off that motion, the phonons' mean energy is 20 meV, and so the Huang–Rhys factor is 9.1. That makes the band 0.14 eV wide at half its height in the cold, and 0.23 eV at 300 K. The two states' parabolas cross 2.7 eV up, which is the classical barrier to capture without light. Any error in HSE06's gap passes into these energies.", "These further numbers aren't settled. By r²SCAN+rVV10's own states, at +2, +1, 0, −1 and −2, without the trapped one, (0/−1) lies 0.01 eV above the valence-band top. A carrier in a wide orbital is counted from its band edge there, and moves with it from r²SCAN to HSE06. The energy of so spread a hole depends on the cell. At its one k-point, the perfect crystal's highest filled level lies 0.16 eV below the valence-band top.", "These numbers aren't settled, and are only for information. With the Fermi level at the valence-band top, the formation energy came out at 1.65 eV or less at a charge of 0. A bound isn't a run's energy, but that of the next charge with a weakly bound carrier added.", "With the Fermi level at the valence-band top, the formation energy is 2.48 eV at a charge of +2 and 2.09 eV at +1. By these runs those charges are never stable, and in a larger cell the defect may not keep them.", "With the Fermi level less than 1.08 eV below the conduction-band bottom its energy is below zero, so it would form until it had pushed the Fermi level back.", "Another form of this crystal is 1 meV per atom lower, so this one may be unstable to a distortion that this supercell can't hold."]}, "run_times": {"this_property": ["Our DFT code, r²SCAN single point, 2 runs (16 atoms): 14 s (27 k-points) and 42 s (162 k-points) on 4 vCPUs (AMD EPYC).", "Our DFT code, r²SCAN single point with band energies (16 atoms, 27 k-points, bands at 32 k-points): 18 s on 16 vCPUs (AMD EPYC).", "Our DFT code, r²SCAN single point with band energies (16 atoms, 27 k-points, bands at 3 k-points): 12 s on 4 vCPUs (AMD EPYC).", "Our DFT code, HSE06 single point with band energies (16 atoms, 27 k-points, bands at 1 k-point): 2.3 min on 16 vCPUs (Intel Xeon).", "Our DFT code, r²SCAN single point with band energies (16 atoms, 49 k-points, bands at 4 k-points): 15 s on 4 vCPUs (Intel Xeon).", "Our DFT code, r²SCAN DFPT Γ-point phonons, permittivity and Born charges with their ground state (16 atoms, 49 k-points, 200-point k-mesh for the density and further k-points of its own for the field's response): 2.6 min on 16 vCPUs (Intel Xeon).", "pydefect, finite-size charge corrections, 29 runs: 2 to 5 s each on 4 vCPUs, summing to 82 s.", "Its runs, timed or not, include those on the perfect crystal, and any on an element, but not those behind its hull of competing phases."]}}